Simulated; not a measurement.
{"formula": "Pd4CuZn5", "space_group": "P4/mmm", "property": "electric field gradients and quadrupole couplings", "method": {"name": "r²SCAN", "program": "our DFT code", "known_error": "In our tests on 74 crystals, 83 quadrupole couplings of various elements lay typically 10% from the measured ones, and within 25% four times in five, though small ones can be far off."}, "notes": ["The gradients are for atoms at rest. Vzz is the tensor's principal value of largest size. A coupling is the size of eQVzz/h, for the isotope's tabulated quadrupole moment Q (Stone, IAEA, INDC(NDS)-0833, 2021). A site's number counts its element's sites in the structure's order."], "caution": "Some of these results are doubtful; see the notes after them.", "structure": {"cell": {"a": 2.91, "c": 16.104}, "sites": [["Pd", "2g", 0, 0, 0.1935], ["Pd", "2g", 0, 0, 0.3974], ["Cu", "1a", 0, 0, 0], ["Zn", "1d", 0.5, 0.5, 0.5], ["Zn", "2h", 0.5, 0.5, 0.0913], ["Zn", "2h", 0.5, 0.5, 0.2949]], "relaxed_in": "r²SCAN", "starting_structure": "a guess, made by putting other elements into a known structure and scaling its cell"}, "values": {"sites": {"Pd1": {"Vzz_1e21_V_per_m2": 3.61, "asymmetry": 0.0, "isotope": "105Pd", "quadrupole_coupling_size_MHz": 57.6, "highest_NQR_line_MHz": 17.3}, "Pd2": {"Vzz_1e21_V_per_m2": 3.6, "asymmetry": 0.0, "isotope": "105Pd", "quadrupole_coupling_size_MHz": 57.4, "highest_NQR_line_MHz": 17.2}, "Cu": {"Vzz_1e21_V_per_m2": 0.7, "asymmetry": 0.0, "Vzz_axis": "along c", "isotope": "63Cu", "quadrupole_coupling_size_MHz": 3.74, "highest_NQR_line_MHz": 1.87}, "Zn1": {"Vzz_1e21_V_per_m2": -1.72, "asymmetry": 0.0, "isotope": "67Zn", "quadrupole_coupling_size_MHz": 5.06, "highest_NQR_line_MHz": 1.52}, "Zn2": {"Vzz_1e21_V_per_m2": -0.93, "asymmetry": 0.0, "isotope": "67Zn", "quadrupole_coupling_size_MHz": 2.73, "highest_NQR_line_MHz": 0.82}, "Zn3": {"Vzz_1e21_V_per_m2": -1.49, "asymmetry": 0.0, "isotope": "67Zn", "quadrupole_coupling_size_MHz": 4.4, "highest_NQR_line_MHz": 1.32}}}, "ground_state": {"method": "r²SCAN", "program": "our DFT code", "energy_above_hull_meV_per_atom": 10, "magnetic_order": "none"}, "notes_on_the_results": {"notes": ["At Cu, a coarser mesh of k-points changes the gradient by 14%.", "By Löwdin's projections, Cu's d orbitals hold 9.83 electrons, and dxy + dx²−y² − (dxz + dyz)/2 − dz² is −0.01, with z along the axis of Vzz. These counts move charge from anions to cations, so they compare only between sites with like neighbours, and to about 0.03 electron. A positive imbalance makes Vzz more positive, but uneven p orbitals, which aren't counted, often outweigh it.", "The gradient at Pd1 and Pd2 is what is left of large parts that cancel. In our repeats of gradients over 0.3 × 10²¹ V/m² that passed our other checks, our DFT code's and VASP's sizes differed by over a quarter at 3 of 36 sites of Pd and 12 of 55 of Pt.", "At Pd1, Pd2, Zn1, Zn2 and Zn3, a coarser mesh of k-points may change the gradient by up to a quarter, or by 0.04 × 10²¹ V/m² where it is small.", "The remaining notes are on the crystal's structure and ground state.", "The crystal's relaxation moved far from the starting structure."]}, "run_times": {"this_property": ["Our DFT code, r²SCAN single point with electric field gradients (10 atoms, 2,904 k-points): 25 s on 16 vCPUs (Intel Xeon).", "Our DFT code, r²SCAN single point with electric field gradients (10 atoms, 1,452 k-points): 56 s on 4 vCPUs (Intel Xeon).", "Our DFT code, r²SCAN single point (10 atoms, 676 k-points): 46 s on 4 vCPUs (Intel Xeon).", "Together these used 13 vCPU-minutes."]}}